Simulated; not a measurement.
{"formula": "Ga2S3", "space_group": "P6_1", "property": "band gap", "method": {"name": "HSE06, without phonons or spin–orbit coupling, but for the values that name the coupling", "program": "dft", "known_error": "In our tests on 150 semiconductors to which it gave 1 to 4 eV, HSE06 missed the measured gap by 0.3 eV on average, and was up to about 1 eV too narrow in ionic ones."}, "values": {"band_gap_eV": 2.93, "gap_type": "direct", "valence_top_at": "Γ", "conduction_bottom_at": "Γ", "least_direct_gap_eV": 2.93, "band_gap_with_spin_orbit_eV": 2.93}, "measured": ["Measured on Ga2S3 (Cc): band gap 3.4 eV.", "Measured on Ga2S3 (Cc): band gap 2.8 eV.", "Measured on Ga2S3 (α): optical gap 3.42 eV (77 K)."], "structure": {"cell": {"a": 6.476, "c": 18.141}, "sites": [["Ga", "6a", 0.0055, 0.3313, 0], ["Ga", "6a", 0.018, 0.3641, 0.6636], ["S", "6a", 0.0012, 0.3455, 0.8721], ["S", "6a", 0.0149, 0.3341, 0.5363], ["S", "6a", 0.0129, 0.6743, 0.7112]], "relaxed_in": "r²SCAN", "starting_structure": "a calculated one from the Materials Cloud three-dimensional crystals database, as copied in the data set Massive Atomic Diversity"}, "ground_state": {"method": "r²SCAN", "program": "dft", "energy_above_hull_meV_per_atom": 0, "band_gap_eV": 2.31, "magnetic_order": "none"}, "notes_on_the_results": {"notes": ["Spin–orbit coupling doesn't change the gap in r²SCAN on this structure, and so is taken not to change HSE06's."]}, "run_times": {"this_property": ["HSE06 single point with band energies (30 atoms, 32 k-points, bands at 2 k-points): 3.9 min on 32 vCPUs (AMD EPYC).", "r²SCAN+SOC single point with band energies (30 atoms, 32 k-points, with a search for the band edges): 26 min on 16 vCPUs (AMD EPYC).", "Together these used 9.0 vCPU-hours.", "Of these, the runs added for a study of the band edges with spin–orbit coupling used 6.9 vCPU-hours."]}}